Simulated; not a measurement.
{"formula": "RbScSe2", "space_group": "P6_3/mmc", "property": "electric field gradients and quadrupole couplings", "method": {"name": "r²SCAN+rVV10", "program": "dft", "known_error": "In our tests on 74 crystals, 83 quadrupole couplings of various elements lay typically 10% from the measured ones, and within 25% four times in five, though small ones can be far off."}, "notes": ["The gradients are for atoms at rest. Vzz is the tensor's principal value of largest size. A coupling is the size of eQVzz/h, for the isotope's tabulated quadrupole moment Q (Stone, IAEA, INDC(NDS)-0833, 2021).", "The remaining notes are on the crystal's structure and ground state.", "The gap in r²SCAN+rVV10 is typically 20 to 30% too narrow, by our tests."], "structure": {"cell": {"a": 3.993, "c": 15.685}, "sites": [["Rb", "2c", "1/3", "2/3", 0.25], ["Sc", "2a", 0, 0, 0], ["Se", "4f", "1/3", "2/3", 0.594]], "relaxed_in": "r²SCAN+rVV10", "starting_structure": "a calculated one from the Alexandria database"}, "values": {"sites": {"Rb": {"Vzz_1e21_V_per_m2": -7.73, "asymmetry": 0.0, "isotope": "87Rb", "quadrupole_coupling_size_MHz": 24.9, "highest_NQR_line_MHz": 12.5}, "Sc": {"Vzz_1e21_V_per_m2": 0.28, "asymmetry": 0.0, "Vzz_axis": "along c", "isotope": "45Sc", "quadrupole_coupling_size_MHz": 1.52, "highest_NQR_line_MHz": 0.325}, "Se": {"Vzz_1e21_V_per_m2": -1.1, "asymmetry": 0.0}}}, "ground_state": {"method": "r²SCAN+rVV10", "program": "dft", "energy_above_hull_meV_per_atom": 0, "magnetic_order": "none"}, "run_times": {"this_property": ["r²SCAN+rVV10 single point with electric field gradients (8 atoms, 300 k-points): 18 s on 4 vCPUs (Intel Xeon)."]}}